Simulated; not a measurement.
{"step": "Si–H + H on an anion → bare Si + H₂, in a cell of charge +1", "site": "a dangling bond on Si, backed by three O", "place": "3.1 Å into the amorphous SiO₂ from interface 1, Si(001) under SiO₂", "stack": "SiO₂ on Si(001)", "series": ["the step X–H + H on an anion → bare X + H₂, in a cell of charge +1 (X is the site's own atom), at the dangling bonds in a stack of SiO₂ on Si(001)"], "model": "The clean cell has 258 atoms and is 12.2 × 12.2 Å in the plane. It repeats 18 Å of Si and 12 Å of amorphous SiO₂, with no vacuum. In the plane the Si has r²SCAN's lattice constant (a = 5.444 Å). The film is one small, fully bonded network of about 2.3 g/cm³, which stands in for the glass. The channel's atoms with one, two and three bonds to O number 2, 6 and 2 at interface 1, and 4, 5 and 2 at interface 2. The cell is one of 48 networks that were annealed by switching bonds under a model of springs, with six H atoms on chosen sorts of site. The learned potential PET-MAD relaxed the lowest, and r²SCAN chose among eight for a low energy, a clean gap, a small field in the channel and a usual density. The cell was aged until 47 anneals and pushes with PET-MAD proposed nothing that r²SCAN put 0.01 eV lower. r²SCAN then relaxed its atoms and its period. A real interface has many local structures, and this is only one.", "method": "Plane-wave PAW DFT in our DFT code, with waves that fade out about a cutoff of 510 eV and end at 561, the one k-point (¼, ¼, ¼) and 0.01 eV of Gaussian smearing. A model of springs sketched routes for this step, with its possible partners and the sides from which they meet. A learned potential followed those, and proposed 4 routes. The meta-GGA r²SCAN took a single point at each one's top, and relaxed the ends of the lowest 1, with all atoms free in a fixed lattice. It ran a climbing-image nudged elastic band of five inner images on 1 of them. The screened hybrid HSE06 then relaxed that route's ends and band again. The values in the double range-separated hybrid HISS are single points on HSE06's structures. A charge's periodic images are removed by this study's own solution of Komsa and Pasquarello's model for layered dielectrics. A band edge is the bulk's in the same functional, lined up by the potential in its layer. Every functional's start, top and end were solved with a search for lower electronic states. This is one step at one site of one model, and another mechanism can be lower. The energies have no vibrations, tunnelling or temperature.", "known_errors": "Against 10 measured activation energies of H₂'s reaction with dangling bonds and of the H's loss, with zero-point terms, HSE06 was 0.35 eV off on average (16% of their size). That missed our marks, but beat predicting no change between like cases. The others' mean misses were: HISS 0.36 eV (17%), r²SCAN 0.39 eV (18%). At the Si and Ge of a channel, its barriers counted from H₂ in the gas were on average 0.33 eV too low (21%), and its energies to free an H atom 0.48 eV too high (18%). Some of the measured barriers count from H₂ dissolved in the oxide, which could move that first error by 0.1 eV (6%) either way. Those are all in Si, SiGe, SiC or SiO₂, and no other material's, passivant's or step's energy was checked. This stack's HSE06 barrier for holes from Si into amorphous SiO₂, as a mean over its interfaces, is 0.74 eV (17%) under the median of 4 laboratories' measurements. This stack's HSE06 barrier for electrons from the valence edge of Si into amorphous SiO₂, as a mean over its interfaces, is 0.49 eV (12%) under the median of 2 laboratories' measurements. In 162 cases drawn at random, a wider search from another seed found a top over 0.1 eV lower in r²SCAN for 11, by up to 1.05 eV (65% of its barrier). In 124 cases, VASP's r²SCAN barrier on the same structures differed by 0.01 eV on average (0.9%). A site alone was relaxed once from the clean stack's structure, with no search for lower forms. ", "notes": ["In HSE06 and r²SCAN the end's H₂ is stretched, so it is bound to the site and not free."], "conventions": "The reaction energy is the end's less the start's. Each is this route's own local minimum, with the reactants or the products side by side, and their lowest form can lie well under it. Atoms keep their numbers in the clean stack, but for added ones and the site's own H, which follow those, and z runs across the layers. Each near atom is given in one periodic image, so a bond may cross the cell's edge. An IAO charge is an atom's charge in our DFT code's intrinsic atomic orbitals. This thin cell's gap is wider than the bulk's, so it can hold a carrier on atoms that it would leave in a thick layer.", "bonds_in_HSE06": {"broken": ["Si138–H259", "O256–H260"], "formed": ["H259–H260"]}, "barrier_eV": {"HSE06": 1.15, "HISS": 1.25, "r²SCAN": 1.02}, "reverse_barrier_eV": {"HSE06": 0.22, "HISS": 0.29, "r²SCAN": 0.17}, "reaction_energy_eV": {"HSE06": 0.92, "HISS": 0.96, "r²SCAN": 0.86}, "eV over the neutral dangling bond alone, H₂ in the gas and a hole at the valence edge of Si": {"start": {"HSE06": -1.33, "HISS": -1.57, "r²SCAN": -0.93}, "top": {"HSE06": -0.19, "HISS": -0.32, "r²SCAN": 0.1}, "end": {"HSE06": -0.41, "HISS": -0.61, "r²SCAN": -0.07}}, "agreement_of_the_functionals": {"spread_of_the_barrier": "0.23 eV, or 20% of HSE06's barrier", "all_give_the_reaction_energy_one_sign": true}, "paths": {"HSE06": {"distance_along_it_angstrom": [0.0, 0.51, 1.1, 1.68, 2.3, 2.82, 3.37], "uncorrected_energy_eV": [0.0, 0.03, 0.27, 1.11, 0.96, 0.89, 0.87], "lengths_angstrom": {"Si138–H259": [1.48, 1.48, 1.49, 1.71, 1.86, 1.9, 1.92], "O256–H260": [0.97, 0.98, 1.01, 1.59, 2.18, 2.54, 2.86], "H259–H260": [2.01, 1.78, 1.42, 0.87, 0.78, 0.78, 0.78]}}, "r²SCAN": {"distance_along_it_angstrom": [0.0, 0.51, 1.09, 1.61, 2.09, 2.59, 3.11], "uncorrected_energy_eV": [0.0, 0.03, 0.35, 0.99, 0.9, 0.83, 0.81], "lengths_angstrom": {"Si138–H259": [1.48, 1.48, 1.51, 1.72, 1.84, 1.89, 1.92], "O256–H260": [0.98, 0.98, 1.05, 1.64, 2.09, 2.45, 2.77], "H259–H260": [1.97, 1.75, 1.3, 0.85, 0.79, 0.78, 0.78]}}}, "hydrogen's_vibrations_in_r²SCAN": {"moving_atoms_with_all_others_held": ["H259", "H260"], "harmonic_modes_per_cm": {"start": [506, 815, 888, 1071, 2202, 3452], "top": ["245i", 529, 837, 949, 1386, 2798], "end": [268, 378, 417, 738, 1039, 3946]}, "zero_point_energy_to_add_eV": {"barrier": {"H": -0.151, "D": -0.107}, "reverse_barrier": {"H": -0.018, "D": -0.013}, "reaction_energy": {"H": -0.133, "D": -0.094}}}, "rates": {"about": "Estimates as (kT/h) exp(−barrier/kT), with any zero-point term above, and with no entropy or tunnelling. They are for atoms that already lie as at that end, so the supply of a reactant isn't in them. A barrier under 0.15 eV has none, nor has a path with no top between its ends, or an end that is held or that lies over a dip. The isotope ratio is from the harmonic partition functions of the modes above. An error of 0.1 eV is a factor of 18 at 125 °C, and of 6 at 400 °C.", "forward at 125 °C": {"log10_per_second": {"HSE06": 0.3, "HISS": -1.0, "r²SCAN": 1.9}, "spread_in_decades": 2.9, "rate_over_that_with_D_for_every_moving_H": 3.8}, "forward at 400 °C": {"log10_per_second": {"HSE06": 5.7, "HISS": 4.9, "r²SCAN": 6.6}, "spread_in_decades": 1.7, "rate_over_that_with_D_for_every_moving_H": 2.3}, "reverse at 125 °C": {"log10_per_second": {"HSE06": 10.4, "HISS": 9.5, "r²SCAN": 11.0}, "spread_in_decades": 1.5, "rate_over_that_with_D_for_every_moving_H": 1.8}, "reverse at 400 °C": {"log10_per_second": {"HSE06": 11.6, "HISS": 11.1, "r²SCAN": 12.0}, "spread_in_decades": 0.9, "rate_over_that_with_D_for_every_moving_H": 1.7}}, "electrons_in_HSE06": {"gap of Si, eV": 1.13, "start": {"iao_charges": {"H259": -0.19, "H260": 0.44, "Si138": 1.58, "O256": -0.74}}, "top": {"iao_charges": {"H259": -0.06, "H260": 0.24, "Si138": 1.77, "O256": -0.87}}, "end": {"iao_charges": {"H259": 0.13, "H260": 0.08, "Si138": 1.81, "O256": -0.92}}}, "ends_in_HSE06": {"start": [{"atom": "H259", "bonds_angstrom": {"Si138": 1.475}}, {"atom": "H260", "bonds_angstrom": {"O256": 0.974}}, {"atom": "Si138", "bonds_angstrom": {"H259": 1.475, "O241": 1.603, "O177": 1.611, "O176": 1.643}, "bond_angles_degrees": [106.8, 108.8, 109.0, 109.4, 110.1, 112.5]}, {"atom": "O256", "bonds_angstrom": {"H260": 0.974, "Si166": 1.714, "Si123": 1.816}, "bond_angles_degrees": [107.9, 116.4, 126.5]}], "end": [{"atom": "H259", "bonds_angstrom": {"H260": 0.78}}, {"atom": "H260", "bonds_angstrom": {"H259": 0.78}}, {"atom": "Si138", "bonds_angstrom": {"O241": 1.563, "O176": 1.573, "O177": 1.573}, "bond_angles_degrees": [115.9, 117.6, 121.6]}, {"atom": "O256", "bonds_angstrom": {"Si166": 1.605, "Si123": 1.64}, "bond_angles_degrees": [134.7]}]}, "near_atoms_in_HSE06_angstrom": {"start": {"H260": [-0.58, 0.28, -0.77], "H259": [0.07, -0.62, 0.91], "O256": [-0.7, 1.05, -1.35], "Si138": [1.42, -0.26, 1.38], "O176": [2.23, 0.35, 0.09], "O182": [0.25, -0.89, -2.43], "Si166": [-0.44, 2.58, -0.64], "Si123": [-0.23, 0.55, -3.04], "O177": [1.29, 0.89, 2.51], "O247": [-1.29, 2.49, 0.71], "O207": [1.15, 2.68, -0.48], "O241": [2.13, -1.56, 2.0], "Si148": [2.58, 1.83, -0.51], "Si122": [0.8, -2.37, -2.93], "O196": [-1.03, 3.51, -1.78], "H141": [0.35, -3.78, 1.36], "O140": [-0.37, -3.6, 1.97], "Si157": [2.28, 1.66, 3.53], "O232": [3.57, 2.61, 0.49], "H133": [-4.17, 0.57, -1.78], "Si113": [1.58, 1.63, -4.11], "Si112": [-2.19, 0.49, -4.29], "Si167": [3.18, -2.41, 2.89], "O208": [3.8, 1.58, 2.95]}, "top, those over 0.1 Å from the start": {"H260": [0.0, 0.0, 0.0], "H259": [0.08, -0.53, 0.68], "O256": [-0.48, 0.96, -1.18], "Si138": [1.62, -0.15, 1.33], "O176": [2.36, 0.43, 0.05], "O182": [0.32, -0.97, -2.38], "Si123": [-0.21, 0.51, -2.79], "O207": [1.19, 2.76, -0.44], "O241": [2.07, -1.54, 1.91], "Si148": [2.63, 1.97, -0.58], "H141": [0.31, -3.84, 1.27], "O232": [3.63, 2.7, 0.45], "Si112": [-2.13, 0.48, -4.17], "O208": [3.73, 1.58, 2.87]}, "end, those over 0.1 Å from the start": {"H260": [0.02, -0.54, 0.69], "H259": [0.05, -1.13, 1.2], "O256": [-0.74, 1.2, -1.46], "Si138": [1.71, -0.2, 1.46], "Si123": [-0.28, 0.58, -2.9], "O196": [-1.02, 3.79, -1.58], "H141": [0.37, -3.83, 1.24], "O140": [-0.36, -3.52, 1.8]}}, "run_times": ["r²SCAN relaxation in our DFT code (258 atoms): 66 s on 16 vCPUs (AMD EPYC).", "r²SCAN single point with a search for lower states in our DFT code, 5 runs (257 to 259 atoms): 108 to 264 s each on 16 vCPUs (AMD EPYC, Intel Xeon).", "sketches of the reaction's routes from a model of springs, 2 runs: 4 to 8 s each on 2 vCPUs (AMD EPYC).", "searches for saddles and their ends with a learned potential, and not DFT, 2 runs (259 atoms): 36 to 84 s each on one shared H100.", "r²SCAN single point in our DFT code, 13 runs (259 atoms): 30 to 144 s each on 16 vCPUs (AMD EPYC, Intel Xeon).", "r²SCAN relaxation of a reaction's end in our DFT code, 21 runs (257 to 259 atoms): 73 to 398 s each on 16 vCPUs (AMD EPYC, Intel Xeon).", "r²SCAN elastic band in our DFT code, 3 runs (259 atoms): 666 to 1,226 s each on 16 vCPUs (AMD EPYC, Intel Xeon).", "HSE06 relaxation in our DFT code (258 atoms): 20 s on one H100.", "HSE06 single point with a search for lower states in our DFT code, 5 runs (257 to 259 atoms): 31 to 36 s each on one H200.", "HSE06 relaxation of a reaction's end in our DFT code, 3 runs (257 to 259 atoms): 12 to 18 s each on one H200.", "HSE06 elastic band in our DFT code (259 atoms): 92 s on one H200.", "HISS single point with a search for lower states in our DFT code, 5 runs (257 to 259 atoms): 45 to 64 s each on one H200.", "r²SCAN displacements of hydrogen in our DFT code, 3 runs (259 atoms): 248 to 895 s each on 16 vCPUs (AMD EPYC, Intel Xeon).", "search of the reaction's routes with the learned potential PET-MAD (259 atoms): 693 s on 16 vCPUs (AMD EPYC)."]}